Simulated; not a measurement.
{"formula": "HfV3C2As2", "space_group": "P3m1", "property": "optical response and colour of a metal", "method": {"name": "r²SCAN", "program": "dft", "known_error": "In our tests on 21 metals, its reflectance near 633 nm missed the measured one by 4 percentage points in the median, but by 19 to 28 in copper, TiN and AuAl₂, and in an earlier test by 38 in VN."}, "notes": ["The spectrum is that of independent particles, without local fields or spin–orbit coupling. The free electrons' damping isn't calculated, but taken as 0.1 eV. The transitions between bands are smeared by 0.1 eV, and their lifetimes, which would smooth peaks and dips, are left out.", "A reflectance is a flat surface's at normal incidence, and the colour is that of its mirror reflection in daylight. They and ε are means over polarisations. The film is free-standing and has that mean ε, and the sunlight is AM1.5G. The sphere is far smaller than the wavelength, and a value for a range is a mean over photon energy.", "The lowest plasmon is taken as the first energy at which ε₁ rises through zero with an ε₂ under 2, or under 5 if that zero is sharp. The strongest peak of energy loss can lie far higher. Over 8 eV ε₁ often grazes zero, so the plasmon can be many eV wide, and another zero could have counted. Its energy hasn't been tested against measurement."], "values": {"unscreened_plasma_energy_of_free_electrons_eV": 3.04, "polarisation_of_plasmon_and_onset": "none, as they are those of the mean ε", "lowest_plasmon_eV": 21.78, "interband_onset_eV": null, "reflectance_percent": {"450 nm": 43, "550 nm": 51, "633 nm": 54, "650 nm": 55}, "permittivity_at_633_nm": {"ε1": -1.4, "ε2": 19}, "interband_ε2": {"0.5 eV": 46, "0.75 eV": 48, "1 eV": 43, "1.25 eV": 39, "1.5 eV": 32, "2 eV": 18, "3 eV": 12, "5 eV": 13}, "plasmonic_quality_−ε1/ε2_at_633_nm": 0.07, "colour_CIELAB": {"L*": 76, "a*": -1, "b*": 7, "C*": 7}, "sunlight_absorbed_by_an_opaque_piece_percent": 44, "daylight_through_a_10_nm_film_percent": 26, "width_of_hyperbolic_range_eV": 0.0, "absorption_of_a_small_sphere_in_water_um2_per_um3": {"400 to 700 nm": 15, "700 to 1350 nm": 4.3}, "mean_interband_ε2_from_800_to_2500_nm": 42}, "structure": {"cell": {"a": 3.192, "c": 11.534}, "sites": [["Hf", "1a", 0, 0, 0], ["V", "1a", 0, 0, 0.3246], ["V", "1b", "1/3", "2/3", 0.5001], ["V", "1b", "1/3", "2/3", 0.8021], ["C", "1c", "2/3", "1/3", 0.4132], ["C", "1c", "2/3", "1/3", 0.8901], ["As", "1a", 0, 0, 0.6517], ["As", "1b", "1/3", "2/3", 0.177]], "relaxed_in": "r²SCAN", "starting_structure": "a calculated one from the Open Quantum Materials Database"}, "ground_state": {"method": "r²SCAN", "program": "dft", "energy_above_hull_meV_per_atom": 53, "magnetic_order": "none"}, "notes_on_the_results": {"notes": ["The free electrons' plasma energy is 3.04 eV (3.0 across c and 3.1 along c). The mean ε₁ first rises through zero at 0.43 eV, but with an ε₂ of 55 that is too damped to count as a plasmon. The lowest zero that is sharp, or has little loss, is the plasmon at 21.78 eV.", "Up to 8 eV, the mean ε₂ of the transitions between bands has a local peak of 17 at 3.8 eV. It is already over 1 at 0.3 eV, the lowest energy that is looked at, so no onset is given. A clear window, in which it stays under 1 just above the plasmon, is looked for only where the plasmon lies under 5 eV.", "At 633 nm, by axis, ε is 0.59 + 17i across c and −5.2 + 24i along c. Depending on the polarisation, it reflects 51% across c and 61% along c, a contrast of 10 points.", "Between 0.5 and 5 eV, a small sphere of it in water absorbs with its most prominent peak at 2.80 eV, where its cross-section for each volume is 19 μm² per μm³ and ε is −1.5 + 11i for the polarisation that absorbs most. By 5 eV that cross-section has risen further, to 42. The sphere's plasmon needs ε₁ near −3.5 and a small ε₂.", "From 1.33 eV to 2.90 eV, ε₁ is negative for one polarisation and positive for another, and that is the widest of several such stretches. But to count as hyperbolic it has to be larger in size than ε₂ in both, and no such range is 0.05 eV wide. Within that stretch it comes nearest at 2.52 eV, where ε is 4.5 + 14i across c and −4.6 + 14i along c."]}, "run_times": {"this_property": ["r²SCAN single point with independent-particle optics (8 atoms, 784 k-points, 105 bands, k·p interpolation between the k-points): 90 s on 4 vCPUs (AMD EPYC)."]}}